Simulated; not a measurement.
{"formula": "HgCoBr4", "space_group": "P-42c", "property": "magnetic ordering temperature, exchange couplings and magnons", "method": {"name": "r²SCAN+U+rVV10 (U = 2.3 eV on Co) fit to collinear orders' energies, with a classical Monte Carlo", "program": "The DFT code and UppASD 6.0.2", "known_error": "On oxides and fluorides with a U it was mostly too low, and came within a quarter of the measured ordering temperature for 7 of 9 in our first test but only 1 of 11 in a second, where it gave 0.1 to 2 times the measured one, and it was far too high for a ferromagnetic iodide."}, "notes": ["These values belong to the calculated collinear order, which may well not be the real one, and another order would have others.", "The couplings are from the energies of collinear orders, with the relaxed crystal held. 11 runs were made, in cells of up to 24 atoms. The k-meshes have 12 to 32 points.", "The model leaves out anisotropy, which can hold a collinear order against a small gain.", "The Curie–Weiss temperature is much rougher than an ordering temperature, and can have the wrong sign where couplings compete.", "A coupling's neighbours are the number of such pairs that an atom of its first site has, on average.", "With the same couplings, quantum spins S would have mean-field and Curie–Weiss temperatures (S + 1)/S times as large as these classical ones.", "With a U the couplings and magnons may still be too strong. Classical spins order too low, which can hide that in the temperature.", "The values leave out spin–orbit coupling.", "The remaining notes are on the crystal's structure and ground state.", "In our tests on five chlorides and bromides, the gap in r²SCAN with a U was up to 1.5 eV too narrow.", "r²SCAN+U+rVV10 can choose the wrong magnetic order, or give one to a crystal that really has none."], "caution": "Some of these results are doubtful; see the notes after them.", "values": {"curie_temperature_K": null, "mean_field_temperature_K": null, "curie_weiss_temperature_K": -2.7, "model_keeps_the_order": false, "magnon_bandwidth_meV": null, "mean_spins_with_what_they_induce_μB": {"Co": 3.0}, "chief_couplings": [{"pair": "Co–Co", "distance_Å": 8.17, "neighbours": 4, "J_meV": -0.17}]}, "structure": {"cell": {"a": 5.78, "c": 11.129}, "sites": [["Hg", "2e", 0, 0, 0], ["Co", "2b", 0.5, 0, 0.25], ["Br", "8n", 0.2663, 0.2704, 0.6322]], "relaxed_in": "r²SCAN+U+rVV10 (U = 2.3 eV on Co)", "starting_structure": "a calculated one from the Alexandria database"}, "ground_state": {"method": "r²SCAN+U+rVV10", "program": "dft", "energy_above_hull_meV_per_atom": 50, "magnetic_order": "ferromagnetic", "kind_of_order_is_decided_in_this_method": false}, "notes_on_the_results": {"notes": ["They are fitted to E = −Σ J e·e over pairs of unit vectors, so a positive J favours parallel spins. There are 4 couplings, out to 8.2 Å, which take in those of longer bonds. Of the couplings, 3 are too small to tell from none, and taken as none. The fit misses the energies by 0.02 meV per spin, where those energies span 0.71 meV per spin. One of the orders lies 0.69 meV per spin below the calculated order.", "All of one atom's couplings add up to: Co −0.69 meV.", "Cooled in UppASD, the model ends in a spiral or canted state, 0.69 meV per spin below this order. In that state the Co–Co pairs at 8.17 Å that are parallel in this order have a mean cosine of −1.00.", "In a classical Monte Carlo (UppASD) the cooled state orders at 1.2 K, against 2.7 K in mean field. Since that state isn't the collinear order that was calculated, neither of its temperatures is given as a value. In one direction its order has next to no stiffness, since its layers or chains are hardly coupled or since couplings cancel, and a lone layer or chain of such spins never quite orders. So the Monte Carlo's figure is only an estimate: the temperature at which the order spreads across the finite sample that was simulated, or across one of its layers. Whether and where the real crystal orders would depend on its anisotropy and on quantum fluctuations, which are left out.", "The remaining notes are on the crystal's structure and ground state.", "The magnetic order is undecided, since the lowest states are too close to rank with confidence.", "The gap depends on the order: in r²SCAN+U+rVV10 and on the same k-points, another state, with opposed spins and no net moment, has a gap that is 0.19 eV wider."]}, "run_times": {"this_property": ["r²SCAN+U+rVV10 single point, 4 runs (24 atoms, spin-polarised): from 15 s (16 k-points) to 31 s (12 k-points) on 16 vCPUs (Intel Xeon), summing to 83 s.", "r²SCAN+U+rVV10 single point, 7 runs (spin-polarised): from 39 s (12 atoms, 32 k-points) to 90 s (24 atoms, 12 k-points) on 4 vCPUs (Intel Xeon), summing to 7.8 min.", "UppASD, classical Heisenberg Monte Carlo temperature scan with the model's ground state (2 spins and 4 couplings per cell, supercells of some thousands of spins): 1.8 min on 16 vCPUs (AMD EPYC).", "Together these used 82 vCPU-minutes."]}}